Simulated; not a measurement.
{"formula": "Ra2HgSn", "space_group": "Fm-3m", "property": "relaxed structure and formation energy", "method": {"name": "r²SCAN", "program": "dft", "known_error": "On alloys and other crystals with few anions or none in our tests, it missed measured formation enthalpies by 0.05 eV per atom and volumes by 1.5% on average."}, "notes": ["A learned potential took the relaxation's first steps, and DFT finished it. No distortion of lower symmetry was looked for, except any that an order of spins or orbitals brings, so the crystal may be unstable against one.", "The values with spin–orbit coupling rest on a further run, with no atom moved. All the others leave it out.", "The hull is built from a list of measured and predicted phases of these elements, in the same method. Most of those were relaxed by a learned potential and then loosely by DFT, which in a few left the potential's cell as it was.", "Our list of phases has no other structure of this formula, so none was compared.", "Nearly all the compounds of Ra from which the hull is built are copies of like elements' compounds, so a missing competing phase is likelier than usual.", "Radium has no stable isotope, so this crystal is radioactive."], "caution": "Some of these results are doubtful; see the notes after them.", "structure": {"cell": {"a": 8.677}, "sites": [["Ra", "8c", 0.25, 0.25, 0.25], ["Hg", "4a", 0, 0, 0], ["Sn", "4b", 0.5, 0.5, 0.5]], "relaxed_in": "r²SCAN", "before_relaxation": {"source": "a guess, made by putting other elements into another crystal's structure, with its cell estimated from like compounds, by learned potentials and a fit to DFT's volumes", "space_group": "Fm-3m", "cell": {"a": 8.621}, "sites": [["Ra", "8c", 0.25, 0.25, 0.25], ["Hg", "4a", 0, 0, 0], ["Sn", "4b", 0.5, 0.5, 0.5]]}}, "values": {"formation_energy_eV_per_atom": -0.641, "energy_above_hull_meV_per_atom": 0, "cohesive_energy_eV_per_atom": 2.3, "band_gap_eV": 0.26, "gap_is_direct": false, "least_direct_gap_eV": 0.72, "density_g_per_cm3": 7.84, "volume_Å3_per_atom": 40.83, "magnetic_order": "none", "formation_energy_with_spin_orbit_eV_per_atom": -0.646, "band_gap_with_spin_orbit_eV": 0.22, "least_direct_gap_with_spin_orbit_eV": 0.35, "dimensions_of_bonding": 3, "is_polar": false, "nearest_neighbours_Å": {"Ra–Hg": 3.76, "Ra–Sn": 3.76}, "neighbours": {"Ra": "4 Sn at 3.76 Å, 4 Hg at 3.76 Å and 6 Ra at 4.34 Å", "Hg": "8 Ra at 3.76 Å [cube]", "Sn": "8 Ra at 3.76 Å [cube]"}, "lowest_mixture_of_other_formulas": [{"formula": "Ra4HgSn2", "space_group": "R-3m", "share_of_atoms": 0.583, "formation_energy_eV_per_atom": -0.626, "structure_is_by_analogy": true}, {"formula": "RaHg2", "space_group": "P6/mmm", "share_of_atoms": 0.25, "formation_energy_eV_per_atom": -0.53, "structure_is_by_analogy": true}, {"formula": "RaSn", "space_group": "Cmcm", "share_of_atoms": 0.167, "formation_energy_eV_per_atom": -0.706, "structure_is_by_analogy": true}], "energy_above_that_mixture_meV_per_atom": -26}, "notes_on_the_results": {"notes": ["With a gap as narrow as this crystal's, r²SCAN can put the wrong valley lowest, as it does in Ge.", "The formation energy is relative to bcc Ra, solid Hg and grey Sn.", "The relaxed crystal is itself among the listed phases, one built by analogy with a form of Ba₂HgSn.", "No moments survive from a start with parallel spins.", "The band gap is indirect, from W to a point near k = (0.43, 0, 0). The least direct gap lies at L. Here k is in the reciprocal axes of the conventional cell.", "In r²SCAN, a gap as narrow as this crystal's is often half the real one, or less."]}, "run_times": {"relaxation_and_ground_state": ["The learned potential PET-MAD, first guess at the structure, which DFT may not use (4 atoms): 12 s on 4 vCPUs (AMD EPYC).", "r²SCAN single point, 5 runs (4 atoms): from 4 s (4×4×4 k-mesh, light settings) to 41 s (4×4×4 k-mesh, spin-polarised) on 4 vCPUs (Intel Xeon), summing to 81 s.", "r²SCAN relaxation, 2 runs (4 atoms, 4 steps): 15 s (5×5×5 k-mesh) and 43 s (6×6×6 k-mesh) on 4 vCPUs (Intel Xeon).", "r²SCAN single point with band energies, 5 runs (4 atoms, 5×5×5 k-mesh): from 9 s (bands at 21 k-points) to 22 s (bands at 49 k-points) on 4 vCPUs (Intel Xeon), summing to 62 s.", "r²SCAN+SOC single point with band energies (4 atoms, 4×4×4 k-mesh, bands at 9 k-points): 36 s on 4 vCPUs (Intel Xeon).", "Together these used 17 vCPU-minutes."]}}